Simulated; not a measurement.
{"formula": "Zn6Ga2Al", "space_group": "C2/m", "property": "electric field gradients and quadrupole couplings", "method": {"name": "r²SCAN", "program": "dft", "known_error": "In our tests on 74 crystals, 83 quadrupole couplings of various elements lay typically 10% from the measured ones, and within 25% four times in five, though small ones can be far off."}, "notes": ["The gradients are for atoms at rest. Vzz is the tensor's principal value of largest size. A coupling is the size of eQVzz/h, for the isotope's tabulated quadrupole moment Q (Stone, IAEA, INDC(NDS)-0833, 2021). A site's number counts its element's sites in the structure's order."], "caution": "Some of these results are doubtful; see the notes after them.", "structure": {"cell": {"a": 8.063, "b": 5.01, "c": 7.295, "beta": 89.39}, "sites": [["Zn", "4i", 0.2551, 0, 0.5058], ["Zn", "8j", 0.0106, 0.2496, 0.6847], ["Ga", "4i", 0.3322, 0, 0.9471], ["Al", "2a", 0, 0, 0]], "relaxed_in": "r²SCAN", "starting_structure": "a calculated one from the Alexandria database"}, "values": {"sites": {"Zn1": {"Vzz_1e21_V_per_m2": 4.97, "asymmetry": 0.67, "isotope": "67Zn", "quadrupole_coupling_size_MHz": 14.7, "highest_NQR_line_MHz": 4.1}, "Zn2": {"Vzz_1e21_V_per_m2": 4.11, "asymmetry": 0.83, "isotope": "67Zn", "quadrupole_coupling_size_MHz": 12.1, "highest_NQR_line_MHz": 3.3}, "Ga": {"Vzz_1e21_V_per_m2": 5.37, "asymmetry": 0.94, "isotope": "69Ga", "quadrupole_coupling_size_MHz": 22.2, "highest_NQR_line_MHz": 12.6}, "Al": {"Vzz_1e21_V_per_m2": -1.5, "asymmetry": 0.25, "Vzz_axis": "at 29° to its shortest bond (to Zn)", "isotope": "27Al", "quadrupole_coupling_size_MHz": 5.33, "highest_NQR_line_MHz": 1.58}}}, "ground_state": {"method": "r²SCAN", "program": "dft", "energy_above_hull_meV_per_atom": 73, "magnetic_order": "none"}, "notes_on_the_results": {"notes": ["By Löwdin's projections, Al's p orbital along the axis of Vzz holds 1.09 electrons, and the two across it 0.75 each on average. These counts move charge from anions to cations, so they compare only between sites with like neighbours, and to about 0.03 electron. In our tests such counts followed large changes of a gradient, but not always those of about 10%.", "At Zn1, Zn2 and Ga, a coarser mesh of k-points may change the gradient by up to a quarter, or by 0.04 × 10²¹ V/m² where it is small.", "Where the asymmetry is near 1, Vzz's sign and axis say little.", "The remaining notes are on the crystal's structure and ground state.", "The crystal's relaxation moved far from the starting structure.", "Another structure of this formula, one from Alexandria in space group P-1, lies 12 meV per atom below the crystal."]}, "run_times": {"this_property": ["r²SCAN single point with electric field gradients, 2 runs (9 atoms): 25 s (1,280 k-points) and 47 s (2,800 k-points) on 16 vCPUs (Intel Xeon).", "r²SCAN single point (9 atoms, 640 k-points): 15 s on 16 vCPUs (Intel Xeon).", "Together these used 23 vCPU-minutes."]}}